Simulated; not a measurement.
{"formula": "EuIrSn2", "space_group": "Cmcm", "property": "phonon-limited electrical resistivity", "method": {"name": "Harmonic phonons and their coupling to each spin's electrons by linear response in PBEsol, without spin–orbit coupling, and then the Boltzmann equation with the spins held in the ground state's order, whose result our own script scales to the converged plasma energies", "program": "dft", "known_error": "It leaves out magnons and disorder of the spins, and in our tests it gave 0.24 to 0.79 times the measured resistivities of seven magnets that are ordered at 300 K, and Fe's current a polarisation of 21%, against 77% measured in a film (arXiv:2412.20531), but no crystal in those tests has f electrons among its bands."}, "notes": ["The mesh of phonons stands for a supercell 11 Å wide.", "The resistivity that is given without an axis is the inverse of the conductivity's mean over directions, any mean free path is a mean too, and each plasma energy a root mean square.", "Magnons and disorder of the spins are left out. They add to the resistivity and mix the two spins' currents, the more so the nearer the ordering temperature is, which isn't calculated here. PBEsol treats the f electrons of Eu as ordinary band electrons, which is wrong where they are nearly localised. Spin–orbit coupling, which mixes the spins, is left out too, and may matter with Ir.", "A magnet's phonons are interpolated plainly, with no correction from the mesh for the Fermi surface, which can put λ a fifth or more off.", "These numbers are for spins that are held in order, which can itself make directions differ. If the real crystal orders only below 300 K, or not at all, then at 300 K its current isn't polarised, and any disordered moments may scatter more than the phonons do.", "It's in PBEsol since we don't run r²SCAN's linear response on magnets.", "The remaining notes are on the crystal's structure and ground state.", "r²SCAN puts Eu's filled 4f levels too high, which narrows the gap of a compound of divalent Eu or closes it, and its volume can be 5% too small.", "r²SCAN can choose the wrong magnetic order in a metal."], "caution": "Some of these results are doubtful; see the notes after them.", "values": {"resistivity_300K_microohm_cm": 33, "resistivity_by_axis_300K_microohm_cm": {"a": 18, "b": 71, "c": 46}, "current_weighted_mean_free_path_300K_nm": 8.2, "size_of_the_currents_spin_polarisation_percent": 0, "carriers_by_spin": {"each": {"plasma_energy_eV": 1.9, "states_at_fermi_level_per_eV_per_atom": 0.31, "electron_phonon_coupling_lambda": 0.19, "transport_electron_phonon_coupling": 0.2}}}, "structure": {"cell": {"a": 4.382, "b": 11.238, "c": 7.523}, "sites": [["Eu", "4c", 0, 0.065, 0.25], ["Ir", "4c", 0, 0.7884, 0.25], ["Sn", "8f", 0, 0.3513, 0.0481]], "relaxed_in": "r²SCAN", "starting_structure": "a calculated one from the Materials Project"}, "ground_state": {"method": "r²SCAN", "program": "dft", "energy_above_hull_meV_per_atom": 0, "magnetic_order": "antiferromagnetic", "kind_of_order_is_decided_in_this_method": false}, "notes_on_the_results": {"notes": ["The values aren't for the structure given, but for the one to which it relaxes again in PBEsol, where its volume is 3.8% smaller. The moments within its atoms' spheres are 2% below the ground state's.", "The two spins conduct alike along every direction, so the current isn't polarised.", "Any mean free path isn't scaled to the converged plasma energies, and its convergence wasn't checked. With an eighth of the points on the mesh for the Fermi surface, the resistivity differs by up to 14%. For a spin that carries much of the current, the density of states on the mesh for the Fermi surface is 4% above the converged one, so λ is probably about as much too high. The phonons' own mesh wasn't refined. At q = (0, 0, 0.5), q = (0, 0.5, 0), q = (0, 0.5, 0.5), q = (0.5, 0, 0.5), q = (0.5, 0.5, 0) and q = (0.5, 0.5, 0.5) in the reciprocal axes of the cell that is given, where a distortion would double the magnetic cell, the phonons are merely interpolated, so an instability there could be missed.", "The remaining notes are on the crystal's structure and ground state.", "The magnetic order is undecided, since the lowest states are too close to rank with confidence.", "Spin–orbit coupling takes the ground state's density of states at the Fermi level from 0.54 to 0.75 per eV per atom. So large a change may come from a sharp peak, and is then unreliable."]}, "run_times": {"this_property": ["PBEsol single point (16 atoms, 30 k-points, spin-polarised): 20 s on 4 vCPUs (Intel Xeon).", "PBEsol single point (16 atoms, 270 k-points, spin-polarised): 12 s on 16 vCPUs (AMD EPYC).", "PBEsol relaxation (16 atoms, 120 k-points, spin-polarised, 6 steps): 26 s on 16 vCPUs (Intel Xeon).", "PBEsol DFPT electron–phonon coupling with its ground state and Boltzmann resistivity (16 atoms, 108 k-points, 4-point q-mesh, 2,048-point fine k- and q-mesh, spin-polarised): 2.6 h on 60 vCPUs (Intel Xeon).", "Together these used 154 vCPU-hours."]}}